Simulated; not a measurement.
{"formula": "Zr3Ru4Al", "space_group": "Pmmm", "property": "optical response and colour of a metal", "method": {"name": "r²SCAN", "program": "dft", "known_error": "In our tests on 21 metals, its reflectance near 633 nm missed the measured one by 4 percentage points in the median, but by 19 to 28 in copper, TiN and AuAl₂, and in an earlier test by 38 in VN."}, "notes": ["The spectrum is that of independent particles, without local fields or spin–orbit coupling. The free electrons' damping isn't calculated, but taken as 0.1 eV. The transitions between bands are smeared by 0.1 eV, and their lifetimes, which would smooth peaks and dips, are left out.", "A reflectance is a flat surface's at normal incidence, and the colour is that of its mirror reflection in daylight. They and ε are means over polarisations. The film is free-standing and has that mean ε, and the sunlight is AM1.5G. The sphere is far smaller than the wavelength, and a value for a range is a mean over photon energy. The dip is the lowest clear local minimum from 390 to 750 nm, and its place is only rough.", "The lowest plasmon is taken as the first energy at which ε₁ rises through zero with an ε₂ under 2, or under 5 if that zero is sharp. The strongest peak of energy loss can lie far higher. Over 8 eV ε₁ often grazes zero, so the plasmon can be many eV wide, and another zero could have counted. Its energy hasn't been tested against measurement."], "values": {"unscreened_plasma_energy_of_free_electrons_eV": 4.35, "least_unscreened_plasma_energy_over_polarisations_eV": 3.48, "polarisation_of_plasmon_and_onset": "along a", "lowest_plasmon_eV": 14.79, "interband_onset_eV": null, "reflectance_percent": {"450 nm": 50, "550 nm": 48, "633 nm": 48, "650 nm": 48}, "permittivity_at_633_nm": {"ε1": 12, "ε2": 20}, "dip_in_reflectance": {"wavelength_nm": 660, "reflectance_percent": 48}, "interband_ε2": {"0.5 eV": 29, "0.75 eV": 22, "1 eV": 13, "1.25 eV": 21, "1.5 eV": 24, "2 eV": 20, "3 eV": 22, "5 eV": 14}, "colour_CIELAB": {"L*": 75, "a*": 1, "b*": -1, "C*": 2}, "sunlight_absorbed_by_an_opaque_piece_percent": 48, "daylight_through_a_10_nm_film_percent": 22, "width_of_hyperbolic_range_eV": 0.0, "absorption_of_a_small_sphere_in_water_um2_per_um3": {"400 to 700 nm": 8.5, "700 to 1350 nm": 4.8}, "mean_interband_ε2_from_800_to_2500_nm": 21}, "structure": {"cell": {"a": 3.233, "b": 4.486, "c": 9.017}, "sites": [["Zr", "1a", 0, 0, 0], ["Zr", "2r", 0, 0.5, 0.2635], ["Ru", "1f", 0.5, 0.5, 0], ["Ru", "1h", 0.5, 0.5, 0.5], ["Ru", "2s", 0.5, 0, 0.2564], ["Al", "1c", 0, 0, 0.5]], "relaxed_in": "r²SCAN", "starting_structure": "a calculated one from the Alexandria database"}, "ground_state": {"method": "r²SCAN", "program": "dft", "energy_above_hull_meV_per_atom": 16, "magnetic_order": "none"}, "notes_on_the_results": {"notes": ["The free electrons' plasma energy is 4.35 eV (5.2 along a, 4.2 along b and 3.5 along c). The plasmon is given for light polarised along a, where the crystal conducts best. That polarisation's ε₁ first rises through zero at 1.04 eV, but with an ε₂ of 12 that is too damped to count as a plasmon. The lowest zero that is sharp, or has little loss, is the plasmon at 14.79 eV.", "Up to 8 eV, the mean ε₂ of the transitions between bands has local peaks of 26 at 1.4 eV and 24 at 3.5 eV. For light polarised along a, the ε₂ of the transitions between bands is already over 1 at 0.3 eV, the lowest energy that is looked at, so no onset is given. A clear window, in which it stays under 1 just above the plasmon, is looked for only where the plasmon lies under 5 eV.", "At 633 nm, depending on the polarisation, it reflects 45% along a, 49% along b and 51% along c, a contrast of 6 points.", "Between 0.5 and 5 eV, a small sphere of it in water absorbs with its most prominent peak at 0.99 eV, where its cross-section for each volume is 5.6 μm² per μm³ and ε is −3.5 + 12i for the polarisation that absorbs most. By 5 eV that cross-section has risen further, to 37. The sphere's plasmon needs ε₁ near −3.5 and a small ε₂.", "From 3.68 eV to 4.12 eV, ε₁ is negative for one polarisation and positive for another, and that is the widest of several such stretches. But to count as hyperbolic it has to be larger in size than ε₂ in both, and no such range is 0.05 eV wide. Within that stretch it comes nearest at 3.97 eV, where ε is −0.25 + 21i along a, −2.7 + 23i along b and 2.6 + 21i along c.", "The remaining notes are on the crystal's structure and ground state.", "The crystal lies 16 meV per atom above another structure of this formula, one built by analogy with a form of Zr₃Ru₄In, in space group R-3m."]}, "run_times": {"this_property": ["r²SCAN single point with independent-particle optics (8 atoms, 440 k-points, 220-point k-mesh for the optics, 127 bands, k·p interpolation between the k-points): 1.8 min on 4 vCPUs (AMD EPYC)."]}}